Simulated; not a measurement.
{"series": "A molecule breaks one of a surface atom's bonds (the proton's relay: none; the surface: Si(100)-(2×1), with one Cl on each dimer atom; the site: 1; the bond: to *Si (a back bond); the atom's end groups: Cl; the atom's bonds to the solid: 3; the O atoms in its back bonds: 1)", "what_changes": "the etchant", "about": "These values are gathered from the members' own records, and the series may have further members that aren't given here. A pair of members is compared in the methods that have both. The methods disagree on it if two put it in opposite orders, each by more than any stated margin, and it's otherwise too close to tell if one is within that margin. Signs are counted likewise. A percentage is null where the mean size is within the margin. Agreement between methods doesn't show that they're right.", "quantities": [{"quantity": "the reaction energy, in eV", "methods_and_checks": ["Plane-wave PAW DFT on slabs in VASP 6.6.1, with no zero-point terms. A learned potential proposed the structures, r²SCAN+rVV10 converged them, and any other method is a single point on those. Where 17 saddles from the same search were set against experiments, mostly for small molecules on silicon and metals, r²SCAN+rVV10's energy from the gas was off by 0.38 eV on average (70% of their mean size), and too low in 16. Against seven measured activation energies of eliminations from silanes, halodisilanes and germanes in the gas, r²SCAN+rVV10 with zero-point terms was off by 0.18 eV on average (8%), and missed our mark on the changes between like reactions (0.28 eV off, or about 100% of their mean size). On those molecules ωB97M-V (7%) and CCSD(T) (5%) met our marks. The highest step of one atom's removal didn't predict the measured activation energies of eight whole etches of Si and SiO₂, and missed our mark. Three of those, all by halogens or their atoms, had a stage for which no path to a stable product was found, and the other five were off by 0.8 eV on average (about 80%). These checks, and any counts of repeated searches, are from calculations in our DFT code, another code. The quickest 26 of 28 steps that were searched afresh in both codes had the same sort of outcome, though in one a search found only a part of the path. Their r²SCAN+rVV10 barriers and other energies differed by a mean 0.018 eV (under 2%), and by at most 0.05 eV but for two reaction energies (0.13 and 0.28 eV), whose searches probably found different products. The other 2 weren't compared. RPBE has no dispersion term, so can put a state that dispersion binds, as it does a large adsorbed molecule, far too high. The methods' agreement is therefore also counted without it."], "members": [{"member": "Cl₂", "note": "Its own record lists a doubt. A search for the etchant's first reaction there has a record of its own.", "r²SCAN+rVV10": -2.55, "HSE06-D3(BJ)": -2.39, "rev-vdW-DF2": -2.34, "RPBE": -0.98}, {"member": "HCl", "r²SCAN+rVV10": -0.62, "HSE06-D3(BJ)": -0.5, "rev-vdW-DF2": -0.53, "RPBE": 0.24}], "agreement": {"margin": 0.03, "all methods but RPBE": {"on_each_member's_sign": {"agree": 2, "disagree": 0}, "on_each_pair's_order": {"agree": 1, "disagree": 0}}, "all methods": {"on_each_member's_sign": {"agree": 1, "disagree": 1}, "on_each_pair's_order": {"agree": 1, "disagree": 0}}, "HSE06-D3(BJ) against r²SCAN+rVV10": {"on_each_member's_sign": {"agree": 2, "disagree": 0}, "on_each_pair's_order": {"agree": 1, "disagree": 0}, "mean_difference": 0.14, "mean_absolute_difference_as_percent_of_the_mean_size": 8.8, "mean_absolute_difference_in_changes_between_members_as_percent_of_their_mean_size": 2.1}, "rev-vdW-DF2 against r²SCAN+rVV10": {"on_each_member's_sign": {"agree": 2, "disagree": 0}, "on_each_pair's_order": {"agree": 1, "disagree": 0}, "mean_difference": 0.15, "mean_absolute_difference_as_percent_of_the_mean_size": 9.5, "mean_absolute_difference_in_changes_between_members_as_percent_of_their_mean_size": 6.2}, "RPBE against r²SCAN+rVV10": {"on_each_member's_sign": {"agree": 1, "disagree": 1}, "on_each_pair's_order": {"agree": 1, "disagree": 0}, "mean_difference": 1.21, "mean_absolute_difference_as_percent_of_the_mean_size": 76.7, "mean_absolute_difference_in_changes_between_members_as_percent_of_their_mean_size": 36.8}}}]}